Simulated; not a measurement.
{"formula": "Cr3C", "space_group": "Pnma", "property": "shifts of the vibrations at Γ with pressure", "method": {"name": "harmonic modes at Γ, from force constants by displacements in r²SCAN, in cells with 2% less and more volume, with the shape and atoms relaxed, in the same magnetic order", "program": "The DFT code, with our own scripts for the modes and their slopes", "known_error": "In our only test on a metal, Sb, the slope was nearly twice the measured one, while in 14 insulators without moments, half of 62 measured slopes, all under 10 cm⁻¹ per GPa, were met within 0.4."}, "notes": ["A Grüneisen parameter is −d ln ν/d ln V, and a slope is that times the frequency over the bulk modulus, both at zero pressure and 0 K.", "In our tests on 20 non-magnetic metals in r²SCAN, 1.5 times the k-points along each axis changed the highest line's Grüneisen parameter by 3% or less in 18, and by 10 and 14% in the other two.", "In our tests, two codes' Grüneisen parameters differed by up to 0.15 for lines above 170 cm⁻¹, and mostly by up to 0.4 for those from 90 to 150, and none under 90 was compared.", "The k-points can move a metal's low modes far: in our tests a denser mesh raised one by half in one metal, and made a large imaginary one real in another.", "The remaining notes are on the crystal's structure and ground state.", "r²SCAN puts the magnetic metals Cr, Fe and Co too low in energy beside many of their compounds, so one that has been made can seem unstable, most of all where that element is among its competing phases.", "r²SCAN can give a metal moments that are too large, or that the real one lacks, and can choose the wrong order."], "caution": "Some of these results are doubtful; see the notes after them.", "values": {"highest_mode_slope_cm-1_per_GPa": 5.3, "highest_mode_gruneisen_parameter": 1.44, "least_gruneisen_parameter_of_modes_from_50_cm-1": 0.06, "modes": [{"frequency_cm-1": 173, "symmetry": "Ag", "allowed_in": "Raman", "gruneisen_parameter": 0.16, "slope_cm-1_per_GPa": 0.1, "kinetic_energy_and_motion": "Cr 97%"}, {"frequency_cm-1": 182, "symmetry": "B2g", "allowed_in": "Raman", "gruneisen_parameter": 0.61, "slope_cm-1_per_GPa": 0.6, "kinetic_energy_and_motion": "Cr 96%"}, {"frequency_cm-1": 189, "symmetry": "B3g", "allowed_in": "Raman", "gruneisen_parameter": 1.38, "slope_cm-1_per_GPa": 1.4, "kinetic_energy_and_motion": "Cr 99%"}, {"frequency_cm-1": 194, "symmetry": "Au", "allowed_in": "neither Raman nor infrared", "gruneisen_parameter": 1.29, "slope_cm-1_per_GPa": 1.4, "kinetic_energy_and_motion": "Cr 99%"}, {"frequency_cm-1": 198, "symmetry": "B1g", "allowed_in": "Raman", "gruneisen_parameter": 1.75, "slope_cm-1_per_GPa": 1.9, "kinetic_energy_and_motion": "Cr 99%"}, {"frequency_cm-1": 203, "symmetry": "Ag", "allowed_in": "Raman", "gruneisen_parameter": 1.07, "slope_cm-1_per_GPa": 1.2, "kinetic_energy_and_motion": "Cr 99%"}, {"frequency_cm-1": 203, "symmetry": "B3u", "allowed_in": "infrared", "gruneisen_parameter": 1.4, "slope_cm-1_per_GPa": 1.6, "kinetic_energy_and_motion": "Cr 97%"}, {"frequency_cm-1": 206, "symmetry": "B1g", "allowed_in": "Raman", "gruneisen_parameter": 1.07, "slope_cm-1_per_GPa": 1.2, "kinetic_energy_and_motion": "Cr 100%"}, {"frequency_cm-1": 220, "symmetry": "B2u", "allowed_in": "infrared", "gruneisen_parameter": 1.94, "slope_cm-1_per_GPa": 2.3, "kinetic_energy_and_motion": "Cr 100%"}, {"frequency_cm-1": 228, "symmetry": "Au", "allowed_in": "neither Raman nor infrared", "gruneisen_parameter": 1.85, "slope_cm-1_per_GPa": 2.3, "kinetic_energy_and_motion": "Cr 98%"}, {"frequency_cm-1": 240, "symmetry": "B3g", "allowed_in": "Raman", "gruneisen_parameter": 1.57, "slope_cm-1_per_GPa": 2.1, "kinetic_energy_and_motion": "Cr 100%"}, {"frequency_cm-1": 244, "symmetry": "B2u", "allowed_in": "infrared", "gruneisen_parameter": 0.87, "slope_cm-1_per_GPa": 1.2, "kinetic_energy_and_motion": "Cr 94%"}, {"frequency_cm-1": 245, "symmetry": "B1u", "allowed_in": "infrared", "gruneisen_parameter": 0.94, "slope_cm-1_per_GPa": 1.3, "kinetic_energy_and_motion": "Cr 99%"}, {"frequency_cm-1": 249, "symmetry": "B2g", "allowed_in": "Raman", "gruneisen_parameter": 0.29, "slope_cm-1_per_GPa": 0.4, "kinetic_energy_and_motion": "Cr 85%"}, {"frequency_cm-1": 252, "symmetry": "Ag", "allowed_in": "Raman", "gruneisen_parameter": 0.3, "slope_cm-1_per_GPa": 0.4, "kinetic_energy_and_motion": "Cr 90%"}, {"frequency_cm-1": 259, "symmetry": "Au", "allowed_in": "neither Raman nor infrared", "gruneisen_parameter": 1.51, "slope_cm-1_per_GPa": 2.1, "kinetic_energy_and_motion": "Cr 95%"}, {"frequency_cm-1": 260, "symmetry": "B1u", "allowed_in": "infrared", "gruneisen_parameter": 0.32, "slope_cm-1_per_GPa": 0.5, "kinetic_energy_and_motion": "Cr 89%"}, {"frequency_cm-1": 272, "symmetry": "B1g", "allowed_in": "Raman", "gruneisen_parameter": 1.74, "slope_cm-1_per_GPa": 2.6, "kinetic_energy_and_motion": "Cr 99%"}, {"frequency_cm-1": 272, "symmetry": "B2g", "allowed_in": "Raman", "gruneisen_parameter": 0.74, "slope_cm-1_per_GPa": 1.1, "kinetic_energy_and_motion": "Cr 98%"}, {"frequency_cm-1": 273, "symmetry": "B3g", "allowed_in": "Raman", "gruneisen_parameter": 0.85, "slope_cm-1_per_GPa": 1.3, "kinetic_energy_and_motion": "Cr 97%"}, {"frequency_cm-1": 275, "symmetry": "B3u", "allowed_in": "infrared", "gruneisen_parameter": 1.39, "slope_cm-1_per_GPa": 2.1, "kinetic_energy_and_motion": "Cr 97%"}, {"frequency_cm-1": 275, "symmetry": "Au", "allowed_in": "neither Raman nor infrared", "gruneisen_parameter": 0.96, "slope_cm-1_per_GPa": 1.4, "kinetic_energy_and_motion": "Cr 99%"}, {"frequency_cm-1": 280, "symmetry": "Ag", "allowed_in": "Raman", "gruneisen_parameter": 0.93, "slope_cm-1_per_GPa": 1.4, "kinetic_energy_and_motion": "Cr 99%"}, {"frequency_cm-1": 291, "symmetry": "B3u", "allowed_in": "infrared", "gruneisen_parameter": 0.47, "slope_cm-1_per_GPa": 0.8, "kinetic_energy_and_motion": "Cr 95%"}, {"frequency_cm-1": 301, "symmetry": "B2g", "allowed_in": "Raman", "gruneisen_parameter": 0.7, "slope_cm-1_per_GPa": 1.1, "kinetic_energy_and_motion": "Cr 96%"}, {"frequency_cm-1": 303, "symmetry": "B1u", "allowed_in": "infrared", "gruneisen_parameter": 0.89, "slope_cm-1_per_GPa": 1.5, "kinetic_energy_and_motion": "Cr 97%"}, {"frequency_cm-1": 305, "symmetry": "B3g", "allowed_in": "Raman", "gruneisen_parameter": 1.43, "slope_cm-1_per_GPa": 2.4, "kinetic_energy_and_motion": "Cr 89%"}, {"frequency_cm-1": 310, "symmetry": "Ag", "allowed_in": "Raman", "gruneisen_parameter": 0.06, "slope_cm-1_per_GPa": 0.1, "kinetic_energy_and_motion": "Cr 92%"}, {"frequency_cm-1": 311, "symmetry": "B3u", "allowed_in": "infrared", "gruneisen_parameter": 1.36, "slope_cm-1_per_GPa": 2.3, "kinetic_energy_and_motion": "Cr 98%"}, {"frequency_cm-1": 319, "symmetry": "B2u", "allowed_in": "infrared", "gruneisen_parameter": 1.17, "slope_cm-1_per_GPa": 2.0, "kinetic_energy_and_motion": "Cr 99%"}, {"frequency_cm-1": 322, "symmetry": "B1g", "allowed_in": "Raman", "gruneisen_parameter": 1.17, "slope_cm-1_per_GPa": 2.0, "kinetic_energy_and_motion": "Cr 100%"}, {"frequency_cm-1": 351, "symmetry": "B1u", "allowed_in": "infrared", "gruneisen_parameter": 0.77, "slope_cm-1_per_GPa": 1.5, "kinetic_energy_and_motion": "Cr 95%"}, {"frequency_cm-1": 372, "symmetry": "B2g", "allowed_in": "Raman", "gruneisen_parameter": 1.44, "slope_cm-1_per_GPa": 2.9, "kinetic_energy_and_motion": "Cr 98%"}, {"frequency_cm-1": 481, "symmetry": "B1g", "allowed_in": "Raman", "gruneisen_parameter": 2.1, "slope_cm-1_per_GPa": 5.5, "kinetic_energy_and_motion": "C 98%; stretches Cr–C"}, {"frequency_cm-1": 482, "symmetry": "B3u", "allowed_in": "infrared", "gruneisen_parameter": 1.47, "slope_cm-1_per_GPa": 3.9, "kinetic_energy_and_motion": "C 92%; stretches Cr–C"}, {"frequency_cm-1": 493, "symmetry": "B3g", "allowed_in": "Raman", "gruneisen_parameter": 2.93, "slope_cm-1_per_GPa": 7.9, "kinetic_energy_and_motion": "C 86%; stretches Cr–C"}, {"frequency_cm-1": 497, "symmetry": "B2u", "allowed_in": "infrared", "gruneisen_parameter": 2.04, "slope_cm-1_per_GPa": 5.5, "kinetic_energy_and_motion": "C 86%; stretches Cr–C"}, {"frequency_cm-1": 519, "symmetry": "Ag", "allowed_in": "Raman", "gruneisen_parameter": 0.93, "slope_cm-1_per_GPa": 2.6, "kinetic_energy_and_motion": "C 90%; stretches Cr–C"}, {"frequency_cm-1": 520, "symmetry": "Au", "allowed_in": "neither Raman nor infrared", "gruneisen_parameter": 1.95, "slope_cm-1_per_GPa": 5.5, "kinetic_energy_and_motion": "C 90%; stretches Cr–C"}, {"frequency_cm-1": 538, "symmetry": "B1u", "allowed_in": "infrared", "gruneisen_parameter": 1.11, "slope_cm-1_per_GPa": 3.3, "kinetic_energy_and_motion": "C 76%, Cr 24%; stretches Cr–C"}, {"frequency_cm-1": 542, "symmetry": "B2g", "allowed_in": "Raman", "gruneisen_parameter": 1.11, "slope_cm-1_per_GPa": 3.3, "kinetic_energy_and_motion": "C 78%, Cr 22%; stretches Cr–C"}, {"frequency_cm-1": 661, "symmetry": "B2g", "allowed_in": "Raman", "gruneisen_parameter": 1.53, "slope_cm-1_per_GPa": 5.5, "kinetic_energy_and_motion": "C 95%; stretches Cr–C"}, {"frequency_cm-1": 666, "symmetry": "B1u", "allowed_in": "infrared", "gruneisen_parameter": 1.66, "slope_cm-1_per_GPa": 6.0, "kinetic_energy_and_motion": "C 96%; stretches Cr–C"}, {"frequency_cm-1": 673, "symmetry": "Ag", "allowed_in": "Raman", "gruneisen_parameter": 1.42, "slope_cm-1_per_GPa": 5.2, "kinetic_energy_and_motion": "C 88%; stretches Cr–C"}, {"frequency_cm-1": 673, "symmetry": "B3u", "allowed_in": "infrared", "gruneisen_parameter": 1.44, "slope_cm-1_per_GPa": 5.3, "kinetic_energy_and_motion": "C 88%; stretches Cr–C"}], "bulk_modulus_GPa": 184, "percent_change_of_axes_for_1_percent_of_volume": {"a": 0.2, "b": 0.23, "c": 0.57}}, "structure": {"cell": {"a": 5.195, "b": 6.581, "c": 4.56}, "sites": [["Cr", "4c", 0.0272, 0.25, 0.1538], ["Cr", "8d", 0.1764, 0.0571, 0.6594], ["C", "4c", 0.3744, 0.25, 0.9326]], "relaxed_in": "r²SCAN", "starting_structure": "a calculated one from the Materials Project"}, "ground_state": {"method": "r²SCAN", "program": "dft", "energy_above_hull_meV_per_atom": 113, "magnetic_order": "ferrimagnetic"}, "notes_on_the_results": {"notes": ["If it's really a metal, free electrons largely hide the infrared lines.", "A separate calculation of its harmonic spectrum, by frozen waves, found no imaginary mode at its own wavevectors."]}, "run_times": {"this_property": ["r²SCAN relaxation in a fixed cell, 9 runs (16 atoms, 560 k-points, spin-polarised): from 40 s (2 steps) to 63 s (4 steps) on 16 vCPUs (AMD EPYC), summing to 6.9 min.", "r²SCAN finite-difference Γ-point phonons with their ground state, 3 runs (16 atoms, 560 k-points, spin-polarised): 34 to 38 min each on 16 vCPUs (AMD EPYC), summing to 1.8 h.", "Together these used 31 vCPU-hours."]}}